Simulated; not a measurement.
{"formula": "Hf2CoCu", "space_group": "P4/mmm", "property": "relaxed structure and formation energy", "method": {"name": "r²SCAN", "program": "dft", "known_error": "On magnetic metals in our tests, it missed measured formation enthalpies by 0.08 eV per atom and volumes by 2% on average. Its competing phases and elements may have used any of our builds. Put on one zero, their energies agreed within 0.13 meV per atom in nine of ten, but about one magnetic run in fifty ended in another state."}, "notes": ["A learned potential took the relaxation's first steps, and DFT finished it. No distortion of lower symmetry was looked for, except any that an order of spins or orbitals brings, so the crystal may be unstable against one.", "The values with spin–orbit coupling rest on a further run, with no atom moved and the spins started along c. All the others leave it out.", "The hull is built from a list of measured and predicted phases of these elements, in the same method. Most of those were relaxed by a learned potential and then loosely by DFT, which in a few left the potential's cell as it was.", "In our tests the cohesive energies of 22 transition metals missed by 0.4 eV per atom on average, and a compound carries its elements' errors in proportion.", "The states at the Fermi level are averaged over about 0.1 eV.", "The formation energy is relative to hcp Hf, ferromagnetic fcc Co (lower in r²SCAN than its usual form) and fcc Cu.", "r²SCAN puts the magnetic metals Cr, Fe and Co too low in energy beside many of their compounds, so one that has been made can seem unstable, most of all where that element is among its competing phases. In our tests, the formation energies of CoSb, Co₂P, Zr₂Co, HfCo₂, FeGe, FeSi and Cr₃Si lay about 0.1 to 0.2 eV per atom above measured ones, but those of Pt's alloys with Cr or Fe (CrPt₃, FePt, FePt₃ and Fe₃Pt) lay about as far below.", "r²SCAN can give a metal moments that are too large, or that the real one lacks, and can choose the wrong order."], "values": {"formation_energy_eV_per_atom": -0.246, "energy_above_hull_meV_per_atom": 49, "cohesive_energy_eV_per_atom": 5.58, "band_gap_eV": 0.0, "states_at_fermi_level_per_eV_per_atom": 0.61, "unenhanced_sommerfeld_coefficient_mJ_per_K2_per_mol_of_atoms": 1.44, "density_g_per_cm3": 12.18, "volume_Å3_per_atom": 16.34, "magnetic_order": "ferromagnetic", "kind_of_order_is_decided_in_this_method": true, "net_moment_μB_per_formula_unit": 0.45, "formation_energy_with_spin_orbit_eV_per_atom": -0.252, "band_gap_with_spin_orbit_eV": 0.0, "states_at_fermi_level_with_spin_orbit_per_eV_per_atom": 0.62, "dimensions_of_bonding": 3, "is_polar": false, "nearest_neighbours_Å": {"Hf–Co": 2.75, "Hf–Cu": 2.79}, "neighbours": {"Hf": "4 Co at 2.75 Å, 4 Cu at 2.79 Å and 6 Hf (1 at 3.16, 4 at 3.19 and 1 at 3.28 Å)", "Co": "8 Hf at 2.75 Å, 4 Co at 3.19 Å and 2 Cu at 3.22 Å", "Cu": "8 Hf at 2.79 Å, 4 Cu at 3.19 Å and 2 Co at 3.22 Å"}, "lowest_mixture_of_other_formulas": [{"formula": "HfCo", "space_group": "Pm-3m", "share_of_atoms": 0.5, "formation_energy_eV_per_atom": -0.412, "structure_is_from": "the Materials Project"}, {"formula": "Hf7Cu10", "space_group": "Cmce", "share_of_atoms": 0.327, "formation_energy_eV_per_atom": -0.19, "structure_is_from": "the Materials Project"}, {"formula": "Hf2Cu", "space_group": "I4/mmm", "share_of_atoms": 0.173, "formation_energy_eV_per_atom": -0.153, "structure_is_from": "the Materials Project"}], "energy_above_that_mixture_meV_per_atom": 49}, "structure": {"cell": {"a": 3.187, "c": 6.436}, "sites": [["Hf", "2g", 0, 0, 0.2451], ["Co", "1c", 0.5, 0.5, 0], ["Cu", "1d", 0.5, 0.5, 0.5]], "relaxed_in": "r²SCAN", "before_relaxation": {"source": "a calculated one from the Alexandria database", "space_group": "P4/mmm", "cell": {"a": 3.168, "c": 6.503}, "sites": [["Hf", "2g", 0, 0, 0.2395], ["Co", "1c", 0.5, 0.5, 0], ["Cu", "1d", 0.5, 0.5, 0.5]]}}, "notes_on_the_results": {"notes": ["Another structure of this formula, one from the Materials Project in space group Fm-3m, lies 7 meV per atom above the crystal."]}, "run_times": {"relaxation_and_ground_state": ["The learned potential PET-OMat, first guess at the structure, which DFT may not use (4 atoms): 9 s on 4 vCPUs (AMD EPYC).", "r²SCAN single point, 9 runs: from 8 s (4 atoms, 486 k-points, light settings) to 38 s (8 atoms, 256 k-points, spin-polarised, light settings) on 4 vCPUs (Intel Xeon), summing to 2.4 min.", "r²SCAN single point, 3 runs (spin-polarised): from 29 s (16 atoms, 128 k-points, light settings) to 70 s (8 atoms, 1,734 k-points) on 16 vCPUs (Intel Xeon), summing to 2.2 min.", "r²SCAN relaxation (4 atoms, 576 k-points, spin-polarised, 5 steps): 20 s on 4 vCPUs (Intel Xeon).", "r²SCAN relaxation, 4 runs (spin-polarised): from 16 s (4 atoms, 3,468 k-points, 4 steps) to 32 s (16 atoms, 128 k-points, 6 steps) on 16 vCPUs, summing to 98 s.", "r²SCAN single point with band energies (4 atoms, 3,468 k-points, bands at 306 k-points, spin-polarised): 11 s on 16 vCPUs (AMD EPYC).", "r²SCAN single point with density of states (4 atoms, 1,944 k-points, spin-polarised): 46 s on 4 vCPUs (Intel Xeon).", "r²SCAN+SOC single point with density of states (4 atoms, 1,944 k-points): 17 s on 16 vCPUs (AMD EPYC).", "Together these used 83 vCPU-minutes."]}}